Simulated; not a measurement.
{"formula": "Sr2Rh4Sn3Sb", "space_group": "P-4m2", "property": "surface energy and work function", "of": {"face": "(1 0 1)", "terminations": ["half a plane of Sr, with RhSb at 1.03 Å beneath it as cut", "half a plane of Sr, with RhSn at 1.03 Å beneath it as cut"]}, "method": {"name": "r²SCAN on a slab", "program": "dft", "known_error": "In our r²SCAN tests, work functions were 0.2 eV too low on average and up to 0.7 (37 faces of 16 crystals), and five elements' mean surface energies within 21% of measurement; compounds' are untested."}, "notes": ["The surface stress is rough: in our test on one face of a metal, it went from 0.8 to 1.9 N/m with the mesh and the thickness.", "The cut leaves half of one plane on each side, and a face that ends in a whole plane can have very different values.", "The cut breaks 13.2 Sr–Sn (3.48 to 3.53 Å), 11.4 Sr–Rh (3.47 to 3.51 Å), 5.7 Rh–Sn (2.64 to 2.65 Å), 5.7 Sr–Sb (3.53 Å), 3.8 Rh–Rh (3.23 Å), 3.8 Sn–Sb (3.23 Å) and 1.9 Rh–Sb (2.65 Å) bonds per nm², for the two new faces together.", "The slab's two sides differ, so its energy and stress are their means, and any pair of numbers is in the order of the terminations.", "The slab is bare and stoichiometric. A learned potential (PET-OMat) chose its cut and starting positions, from which r²SCAN relaxed it, with its middle held. A reconstruction may have been missed, and no other thickness was tried.", "The values leave out spin–orbit coupling."], "values": {"mean_surface_energy_J_per_m2": 1.07, "work_function_eV": [3.1, 3.1], "mean_tensile_surface_stress_averaged_over_directions_N_per_m": 1.3, "outer_atoms_move_out_from_slab_middle_A": [{"Sr": -0.29}, {"Sr": -0.28}]}, "structure": {"cell": {"a": 4.571, "c": 10.619}, "sites": [["Sr", "2g", 0, 0.5, 0.2461], ["Rh", "1a", 0, 0, 0], ["Rh", "1b", 0.5, 0.5, 0], ["Rh", "2g", 0, 0.5, 0.6256], ["Sn", "1c", 0.5, 0.5, 0.5], ["Sn", "2g", 0, 0.5, 0.8747], ["Sb", "1d", 0, 0, 0.5]], "relaxed_in": "r²SCAN", "starting_structure": "a calculated one from the Alexandria database", "slab": {"atoms": 30, "thickness_A": 12.6, "surface_cell": {"a": 4.57, "b": 11.56, "gamma": 90.0}}}, "ground_state": {"method": "r²SCAN", "program": "dft", "energy_above_hull_meV_per_atom": 17, "magnetic_order": "none"}, "notes_on_the_results": {"notes": ["Another cut of this face gives 1.08 J/m², as the mean of its two sides.", "Another cut of this face gives 1.05 J/m², as the mean of its two sides."]}, "run_times": {"this_property": ["The learned potential PET-OMat, first guess at the structure, which DFT may not use (10 atoms): 9 s on 4 vCPUs (Intel Xeon).", "The learned potential PET-OMat, screening and relaxations of candidate slabs, 3 runs (at most 112 atoms): from 47 s (1 face) to 6.0 min (13 faces) on 16 vCPUs (AMD EPYC), summing to 8.2 min.", "r²SCAN relaxation in a fixed cell, 6 runs (cell with vacuum): from 20 s (10 atoms, 64 k-points, 4 steps) to 3.0 min (60 atoms, 16 k-points, 5 steps) on 16 vCPUs, summing to 10 min.", "r²SCAN single point, 10 runs: from 22 s (10 atoms, 1,008 k-points) to 4.3 min (60 atoms, 30 k-points, cell with vacuum) on 16 vCPUs (Intel Xeon), summing to 15 min.", "r²SCAN single point (10 atoms, 144 k-points, cell with vacuum): 68 s on 4 vCPUs (Intel Xeon).", "Together these used 9.0 vCPU-hours.", "These runs were for 6 cuts of its faces together."]}}